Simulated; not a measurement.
{"formula": "CaZn2P2", "space_group": "P-3m1", "property": "relaxed structure and ground state", "method": {"name": "MS2", "program": "VASP 6.6.1", "in_general": "The crystal is relaxed with density functional theory in VASP, a plane-wave PAW code, using MS2, a meta-GGA functional, with spin. DFT starts from a learned potential's guess (PET-MAD or PET-OMat) where that lies near the starting structure, and from the starting structure too where the guess goes far. A few collinear magnetic orders are tried wherever a moment survives, and the relaxation keeps the starting symmetry unless such an order lowers it. All this is at 0 K, for perfectly ordered crystals, without zero-point energy, spin–orbit coupling, a Hubbard U or long-range dispersion forces. VASP gives the energies, forces and stresses, and our own optimiser moves the atoms and the cell, with the stress corrected for the finite cutoff. In our tests, runs on one structure settled in states up to 0.17 eV per atom apart, and volumes were up to 8% too small."}, "structure": {"cell": {"a": 4.004, "c": 6.78}, "sites": [["Ca", "1a", 0, 0, 0], ["Zn", "2d", "1/3", "2/3", 0.3699], ["P", "2d", "1/3", "2/3", 0.7378]], "relaxed_in": "MS2", "starting_structure": "a measured one from the Crystallography Open Database", "before_relaxation": {"space_group": "P-3m1", "cell": {"a": 4.038, "c": 6.836}, "sites": [["Ca", "1a", 0, 0, 0], ["Zn", "2d", "1/3", "2/3", 0.3682], ["P", "2d", "1/3", "2/3", 0.7394]]}}, "values": {"volume_Å3_per_atom": 18.83, "density_g_per_cm3": 4.11, "formation_energy_eV_per_atom": -0.698, "band_gap_eV": 1.07, "least_direct_gap_eV": 1.35, "magnetic_order": "none"}, "measured": ["Measured at an unlisted temperature: a = 4.038 Å and c = 6.836 Å (Zeitschrift für Naturforschung B 32, 753, 1977; COD 7221217). The relaxed volume is 2.5% smaller. In the measured cell, the relaxed fractional coordinates put every atom within 0.02 Å of its measured place."], "notes_on_the_results": {"notes": ["Relaxed CaZn₂P₂: space group P-3m1, 5 atoms in the primitive cell, 18.83 Å³ per atom, 4.11 g/cm³", "Neighbours: Ca has 6 P at 2.92 Å [CaP₆ octahedron, angles 87 to 93°]. Zn has 4 P (3 at 2.42 and 1 at 2.49 Å) and 3 Zn at 2.91 Å [ZnP₄ tetrahedron]. P has 4 Zn (3 at 2.42 and 1 at 2.49 Å) and 3 Ca at 2.92 Å. The shortest Ca–Zn distance is 3.41 Å.", "Formation energy: −0.698 eV per atom, from fcc Ca (space group Fm-3m), hcp Zn (space group P6_3/mmc) and black P (space group Cmce; measured enthalpies usually start from red P or else from white P, which lies higher).", "Magnetism: no moments survive from a start with parallel spins.", "Band gap (MS2): 1.07 eV, indirect, from Γ to M. The least direct gap is 1.35 eV, at Γ."]}, "run_times": {"this_calculation": ["VASP, MS2 single point, 2 runs (5 atoms): 2.1 min (243 k-points) and 2.8 min (75 k-points, spin-polarised, light settings) on 4 vCPUs (AMD EPYC).", "The learned potential PET-OMat, finite-difference Hessian to precondition DFT's relaxation (5 atoms): 10 s on 4 vCPUs (Intel Xeon).", "VASP, MS2 relaxation (5 atoms, 75 k-points, 3 steps): 4.2 min on 4 vCPUs (AMD EPYC).", "VASP, MS2 single point with band energies (5 atoms, 144 k-points, bands at 95 k-points): 5.2 min on 4 vCPUs (AMD EPYC).", "Together these used 58 vCPU-minutes."]}}